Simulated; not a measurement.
{"formula": "CoSnAs", "space_group": "P2_1/c", "property": "Bader charges", "method": {"name": "r²SCAN, with Bader's analysis of the density", "program": "our DFT code", "known_error": "In our tests on over 100 crystals, our DFT code's and VASP's mean charges of an element differed by 0.01 e in the median, and by about 0.3 e at most, in perchlorates, where our DFT code's match a calculation with all the electrons."}, "notes": ["A Bader charge is not an oxidation state: in a salt it's usually smaller, and in an alloy it also counts how the atoms share the space.", "Our own script averages the atoms' charges, and gives any maximum of the density on a bond between two like atoms of a non-metal or metalloid to those atoms.", "Electrons between the atoms, as in an electride, count as an atom's unless the density has a maximum there.", "The values leave out spin–orbit coupling.", "The remaining notes are on the crystal's structure and ground state.", "r²SCAN puts the magnetic metals Cr, Fe and Co too low in energy beside many of their compounds, so one that has been made can seem unstable, most of all where that element is among its competing phases. r²SCAN puts grey tin, the reference for Sn, about 0.1 eV per atom too far below white tin, the metal (against the real difference in Mehl et al., arXiv:2010.07168). So a metal's formation energy can be about 0.1 eV too high for each Sn atom, as our fit to measured intermetallics also finds, with a wide scatter. That changes its energy above the hull only where elemental Sn is a competing phase."], "values": {"mean_charges_e": {"Co": -0.21, "Sn": 0.51, "As": -0.29}, "mean_basin_volumes_Å3": {"Co": 12.9, "Sn": 20.9, "As": 19.8}}, "structure": {"cell": {"a": 6.232, "b": 6.046, "c": 6.27, "beta": 114.78}, "sites": [["Co", "4e", 0.1979, 0.022, 0.1983], ["Sn", "4e", 0.3578, 0.6408, 0.1224], ["As", "4e", 0.1462, 0.1409, 0.8378]], "relaxed_in": "r²SCAN", "starting_structure": "a calculated one from the Alexandria database"}, "ground_state": {"method": "r²SCAN", "program": "our DFT code", "energy_above_hull_meV_per_atom": 66, "magnetic_order": "none"}, "run_times": {"this_property": ["Our DFT code, r²SCAN single point with Bader charges (12 atoms, 432 k-points): 33 s on 16 vCPUs (AMD EPYC)."]}}